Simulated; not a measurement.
{"formula": "GaSiSe", "space_group": "R-3m", "property": "refractive index and optical absorption", "method": {"name": "r²SCAN+rVV10 by independent particles, moved to HSE06's gap, without excitons, local fields, phonons or spin–orbit coupling", "program": "dft", "known_error": "In our tests on 54 crystals with direct gaps over 1.2 eV, it missed the refractive index measured below the gap by 3% on average, while Abbe numbers were about a quarter too high, and absorption near the edge was often only half the measured."}, "notes": ["Local fields would lower the index and the absorption most for light polarised perpendicular to its layers. In our tests on four layered semiconductors, that index less the one within the layers was 0.2 to 0.6 too high, so a large birefringence may be half the real one, and a small one many times too small or of the wrong sign.", "The onsets share the error of HSE06's gap. In our tests on 150 semiconductors to which it gave 1 to 4 eV, HSE06 missed the measured gap by 0.3 eV on average, and was up to about 1 eV too narrow in ionic ones.", "Coordinates of k are in the reciprocal axes of the conventional cell.", "The remaining notes are on the crystal's structure and ground state.", "The gap in r²SCAN+rVV10 is typically 20 to 30% too narrow, by our tests."], "caution": "Some of these results are doubtful; see the notes after them.", "values": {"refractive_index_at_long_wavelengths": 2.88, "electronic_permittivity": 8.32, "refractive_index_at_589_nm": 3.16, "refractive_index_at_589_nm_by_polarisation": {"across c": 3.14, "along c": 3.2}, "birefringence_at_long_wavelengths": 0.014, "birefringence_at_589_nm": 0.064, "abbe_number": null, "onset_of_direct_absorption_at_1_per_μm_eV": 1.77, "onset_above_band_gap_eV": 0.2, "onset_of_direct_absorption_at_10_per_μm_eV": 3.2, "direct_absorption_at_589_nm_per_μm": 1.5, "efficiency_of_an_ideal_solar_cell_0.5_μm_thick_by_direct_absorption_percent": 23.0}, "structure": {"cell": {"a": 3.801, "c": 33.32}, "sites": [["Ga", "6c", 0, 0, 0.2503], ["Si", "6c", 0, 0, 0.1785], ["Se", "6c", 0, 0, 0.3825]], "relaxed_in": "r²SCAN+rVV10", "starting_structure": "a calculated one, made by putting other elements into a structure from the Materials Project or the Crystallography Open Database and relaxing it with the learned potential PET-OMat"}, "ground_state": {"method": "r²SCAN+rVV10", "program": "dft", "energy_above_hull_meV_per_atom": 4, "magnetic_order": "none"}, "notes_on_the_results": {"notes": ["Every transition is moved up by 0.41 eV, which makes the least direct gap 1.56 eV, as in HSE06. That is also its band gap.", "The transition across r²SCAN+rVV10's least direct gap, at the zone-boundary point k = (0, 0, 1.5), is allowed: its Kane energy 2|p|²/m is 2.99 eV, as a mean over polarisations (0.00 across c and 9.0 along c).", "Some polarisation reaches 1 per μm at 1.59 eV, and at 3.06 eV all of them do, a spread of 1.48 eV. By axis, it is first reached at 3.06 eV across c and 1.59 eV along c.", "Up to 9 eV, the mean ε₂, smoothed, has a peak of 21 at 5.1 eV.", "Light of 589 nm lies above the direct gap, so the index there is the real part of a complex one, which we haven't tested and which can change fast with the wavelength. The mean index rises by 0.2022 from 656 to 486 nm, for an Abbe number of 10.7, which doesn't count, since the crystal absorbs at or near those wavelengths.", "Sunlight (AM1.5G) offers 26.8 mA/cm² above the band gap of 1.56 eV, of which a film 500 nm thick on a mirror, with no reflection at its front, absorbs 19.8. With only the radiative loss of a perfect absorber with that gap, a film's efficiency would be 23.0%."]}, "run_times": {"this_property": ["HSE06 single point with band energies (6 atoms, 98 k-points, bands at 3 k-points): 18 s on 16 vCPUs (AMD EPYC).", "r²SCAN+rVV10 single point with independent-particle optics, 2 runs (6 atoms, 128 k-points): 9 s (1 k-point for the optics, 10 empty bands) and 2.9 min (27 empty bands) on 4 vCPUs (AMD EPYC).", "Together these used 17 vCPU-minutes."]}}